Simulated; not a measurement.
{"formula": "Mo3Fe3C", "space_group": "Fd-3m", "property": "relaxed structure and formation energy", "method": {"name": "r²SCAN", "program": "dft", "known_error": "On magnetic metals in our tests, it missed measured formation enthalpies by 0.08 eV per atom and volumes by 2% on average. Its competing phases and elements may have used one too. Put on one zero, their energies agreed within 0.13 meV per atom in nine of ten, but about one magnetic run in fifty ended in another state."}, "notes": ["A learned potential took the relaxation's first steps, and DFT finished it. No distortion of lower symmetry was looked for, except any that an order of spins or orbitals brings, so the crystal may be unstable against one.", "The hull is built from a list of measured and predicted phases of these elements, in the same method. Most of those were relaxed by a learned potential and then loosely by DFT, which in a few left the potential's cell as it was.", "In our tests the cohesive energies of 22 transition metals missed by 0.4 eV per atom on average, and a compound carries its elements' errors in proportion.", "The states at the Fermi level are averaged over about 0.1 eV.", "A label such as Fe1 counts that element's sites, in the structure's order.", "Our list of phases has no other structure of this formula, so none was compared.", "r²SCAN puts the magnetic metals Cr, Fe and Co too low in energy beside many of their compounds, so one that has been made can seem unstable, most of all where that element is among its competing phases. In our tests, the formation energies of CoSb, Co₂P, Zr₂Co, HfCo₂, FeGe, FeSi and Cr₃Si lay about 0.1 to 0.2 eV per atom above measured ones, but those of Pt's alloys with Cr or Fe (CrPt₃, FePt, FePt₃ and Fe₃Pt) lay about as far below.", "r²SCAN can give a metal moments that are too large, or that the real one lacks, and can choose the wrong order."], "values": {"formation_energy_eV_per_atom": 0.002, "energy_above_hull_meV_per_atom": 59, "cohesive_energy_eV_per_atom": 5.5, "band_gap_eV": 0.0, "states_at_fermi_level_per_eV_per_atom": 0.79, "unenhanced_sommerfeld_coefficient_mJ_per_K2_per_mol_of_atoms": 1.87, "density_g_per_cm3": 8.87, "volume_Å3_per_atom": 12.5, "magnetic_order": "ferromagnetic", "kind_of_order_is_decided_in_this_method": true, "net_moment_μB_per_formula_unit": 7.57, "dimensions_of_bonding": 3, "is_polar": false, "nearest_neighbours_Å": {"Mo–C": 2.12, "Fe–Fe": 2.41}, "neighbours": {"Mo": "2 C at 2.12 Å (138° apart), 6 Fe (2 at 2.67 and 4 at 2.84 Å) and 8 Mo (4 at 2.94 and 4 at 3.04 Å)", "Fe1": "6 Fe at 2.41 Å and 6 Mo at 2.84 Å [icosahedron]", "Fe2": "6 Fe (3 at 2.41 and 3 at 2.59 Å) and 6 Mo (3 at 2.67 and 3 at 2.84 Å) [icosahedron]", "C": "6 Mo at 2.12 Å [CMo₆ octahedron]"}, "lowest_mixture_of_other_formulas": [{"formula": "Mo2C", "space_group": "Pbcn", "share_of_atoms": 0.429, "formation_energy_eV_per_atom": -0.132, "structure_is_from": "the Materials Project"}, {"formula": "Fe", "share_of_atoms": 0.429}, {"formula": "Mo", "share_of_atoms": 0.143}], "energy_above_that_mixture_meV_per_atom": 59}, "structure": {"origin_choice": 2, "cell": {"a": 11.187}, "sites": [["Mo", "48f", 0.4328, 0.125, 0.125], ["Fe", "16c", 0, 0, 0], ["Fe", "32e", 0.207, 0.207, 0.207], ["C", "16d", 0.5, 0.5, 0.5]], "relaxed_in": "r²SCAN", "before_relaxation": {"source": "a calculated one from the Materials Project", "space_group": "Fd-3m", "origin_choice": 2, "cell": {"a": 11.065}, "sites": [["Mo", "48f", 0.422, 0.125, 0.125], ["Fe", "16c", 0, 0, 0], ["Fe", "32e", 0.2017, 0.2017, 0.2017], ["C", "16d", 0.5, 0.5, 0.5]]}}, "notes_on_the_results": {"notes": ["The formation energy is relative to bcc Mo, ferromagnetic bcc Fe and graphite.", "The relaxed crystal is itself among the listed phases, one from the Materials Project, and the Materials Project or the COD lists a sample in its space group."]}, "run_times": {"relaxation_and_ground_state": ["The learned potential PET-OMat, first guess at the structure, which DFT may not use (28 atoms): 7 s on 4 vCPUs (Intel Xeon).", "r²SCAN single point, 2 runs (28 atoms): 14 s (3×3×3 k-mesh, spin-polarised) and 14 s (5×5×5 k-mesh, light settings) on 4 vCPUs (AMD EPYC).", "r²SCAN single point, 13 runs (spin-polarised): from 9 s (28 atoms, 5×5×5 k-mesh, light settings) to 91 s (56 atoms, 64 k-points, light settings) on 16 vCPUs (AMD EPYC), summing to 6.7 min.", "r²SCAN relaxation, 3 runs (28 atoms, 5×5×5 k-mesh, spin-polarised): from 31 s (7 steps) to 63 s (6 steps) on 16 vCPUs (AMD EPYC), summing to 2.6 min.", "r²SCAN single point with band energies (28 atoms, 7×7×7 k-mesh, bands at 47 k-points, spin-polarised): 40 s on 16 vCPUs (AMD EPYC).", "Together these used 2.7 vCPU-hours."]}}